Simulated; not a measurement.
{"formula": "Sc6Ge2AsTe3", "space_group": "C2/m", "property": "relaxed structure and formation energy", "method": {"name": "r²SCAN", "program": "dft", "known_error": "On compounds other than oxides and halides in our tests, it missed measured formation enthalpies by 0.06 eV per atom and volumes by 1.6% on average. Its competing phases and elements may have used any of our builds. Put on one zero, their energies agreed within 0.13 meV per atom in nine of ten, but about one magnetic run in fifty ended in another state."}, "notes": ["A learned potential took the relaxation's first steps, and DFT finished it. No distortion of lower symmetry was looked for, except any that an order of spins or orbitals brings, so the crystal may be unstable against one.", "The values with spin–orbit coupling rest on a further run, with no atom moved. All the others leave it out.", "The hull is built from a list of measured and predicted phases of these elements, in the same method. Most of those were relaxed by a learned potential and then loosely by DFT, which in a few left the potential's cell as it was.", "In our tests the cohesive energies of 22 transition metals missed by 0.4 eV per atom on average, and a compound carries its elements' errors in proportion.", "The states at the Fermi level are averaged over about 0.1 eV.", "A label such as Sc1 counts that element's sites, in the structure's order.", "The formation energy is relative to hcp Sc (ferromagnetic in r²SCAN, unlike the real metal; the moments lower that metal by about 40 meV per Sc atom), diamond Ge, black As (not its usual form) and trigonal Te.", "Our list of phases has no other structure of this formula, so none was compared."], "values": {"formation_energy_eV_per_atom": -1.306, "energy_above_hull_meV_per_atom": 12, "cohesive_energy_eV_per_atom": 4.77, "band_gap_eV": 0.0, "states_at_fermi_level_per_eV_per_atom": 0.24, "unenhanced_sommerfeld_coefficient_mJ_per_K2_per_mol_of_atoms": 0.56, "density_g_per_cm3": 5.2, "volume_Å3_per_atom": 23.21, "magnetic_order": "none", "formation_energy_with_spin_orbit_eV_per_atom": -1.302, "band_gap_with_spin_orbit_eV": 0.0, "states_at_fermi_level_with_spin_orbit_per_eV_per_atom": 0.24, "dimensions_of_bonding": 3, "is_polar": false, "nearest_neighbours_Å": {"Sc–Ge": 2.69, "Sc–As": 2.74, "Sc–Te": 2.98}, "neighbours": {"Sc1": "2 Ge at 2.72 Å, 1 As at 2.75 Å, 3 Te at 2.99 Å and 3 Sc (1 at 3.69 and 2 at 3.70 Å)", "Sc2": "3 Ge at 2.73 Å and 3 Te (1 at 2.99 and 2 at 3.00 Å)", "Sc3": "1 Ge at 2.69 Å, 2 As at 2.74 Å, 3 Te (2 at 2.98 and 1 at 3.00 Å) and 3 Sc (2 at 3.70 and 1 at 3.73 Å)", "Ge": "6 Sc (1 at 2.69, 2 at 2.72 and 3 at 2.73 Å) [octahedron, angles 85 to 95°]", "As": "6 Sc (4 at 2.74 and 2 at 2.75 Å) [AsSc₆ octahedron, angles 85 to 95°]", "Te1 and Te2": "6 Sc at 2.98 to 3.00 Å [TeSc₆ octahedron, angles 83 to 96°]"}, "lowest_mixture_of_other_formulas": [{"formula": "Sc2GeTe", "space_group": "P6_3/mmc", "share_of_atoms": 0.667, "formation_energy_eV_per_atom": -1.204, "structure_is_by_analogy": true}, {"formula": "Sc2AsTe", "space_group": "P6_3/mmc", "share_of_atoms": 0.333, "formation_energy_eV_per_atom": -1.547, "structure_is_by_analogy": true}], "energy_above_that_mixture_meV_per_atom": 12}, "structure": {"cell": {"a": 17.677, "b": 4.003, "c": 8.129, "beta": 104.43}, "sites": [["Sc", "4i", 0.1605, 0, 0.1038], ["Sc", "4i", 0.1741, 0, 0.5648], ["Sc", "4i", 0.4908, 0, 0.7662], ["Ge", "4i", 0.3335, 0, 0.6674], ["As", "2a", 0, 0, 0], ["Te", "2c", 0, 0, 0.5], ["Te", "4i", 0.3345, 0, 0.1662]], "relaxed_in": "r²SCAN", "before_relaxation": {"source": "a calculated one from the Alexandria database", "space_group": "C2/m", "cell": {"a": 17.682, "b": 4.008, "c": 8.141, "beta": 104.48}, "sites": [["Sc", "4i", 0.1605, 0, 0.1028], ["Sc", "4i", 0.1736, 0, 0.565], ["Sc", "4i", 0.4911, 0, 0.7665], ["Ge", "4i", 0.3332, 0, 0.6673], ["As", "2a", 0, 0, 0], ["Te", "2c", 0, 0, 0.5], ["Te", "4i", 0.3344, 0, 0.1665]]}}, "notes_on_the_results": {"notes": ["Through its 1 As and 3 Te, Sc1 shares edges with 5 Sc, and corners with 10 Sc (Sc–As/Te–Sc 83 to 180°). Through its 3 Te, Sc2 shares edges with 3 Sc, and corners with 9 Sc (Sc–Te–Sc 83 to 180°). Through its 2 As and 3 Te, Sc3 shares edges with 8 Sc, and corners with 9 Sc (Sc–As/Te–Sc 84 to 180°). That count leaves out Ge.", "No lower state came from starting with parallel spins."]}, "run_times": {"relaxation_and_ground_state": ["The learned potential PET-MAD, first guess at the structure, which DFT may not use (12 atoms): 12 s on 4 vCPUs (Intel Xeon).", "r²SCAN single point, 2 runs (12 atoms): 18 s (135 k-points, light settings) and 21 s (36 k-points, spin-polarised) on 4 vCPUs (AMD EPYC).", "r²SCAN single point, 3 runs (12 atoms): from 10 s (135 k-points, spin-polarised, light settings) to 15 s (288 k-points) on 16 vCPUs (AMD EPYC), summing to 35 s.", "r²SCAN relaxation (12 atoms, 135 k-points, 5 steps): 14 s on 16 vCPUs (AMD EPYC).", "r²SCAN single point with band energies (12 atoms, 160 k-points, bands at 225 k-points): 20 s on 16 vCPUs (AMD EPYC).", "r²SCAN single point with density of states (12 atoms, 80 k-points, 640-point k-mesh for the density of states): 23 s on 16 vCPUs (AMD EPYC).", "r²SCAN+SOC single point with density of states (12 atoms, 80 k-points, 640-point k-mesh for the density of states): 46 s on 16 vCPUs (AMD EPYC).", "Together these used 40 vCPU-minutes."]}}